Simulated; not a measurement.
{"formula": "HfMn2Al10", "space_group": "Cmcm", "property": "altermagnetism and spin splitting", "method": {"name": "r²SCAN", "program": "dft", "known_error": "Its classing of a given order agreed with a second analysis for all 137 antiferromagnets in our tests, so it is as sure as the calculated order and structure."}, "notes": ["In the calculated order, spins are opposed in all of the Mn–Mn pairs at 4.44 Å and in none at 5.05 Å. The real crystal's pattern can be another.", "The values leave out spin–orbit coupling.", "The remaining notes are on the crystal's structure and ground state.", "r²SCAN can give a metal moments that are too large, or that the real one lacks, and can choose the wrong order."], "values": {"is_altermagnet": false, "largest_spin_moment_within_a_sphere_μB": 2.08, "best_other_order_less_best_altermagnet_meV_per_magnetic_atom": -27}, "structure": {"cell": {"a": 8.878, "b": 10.101, "c": 8.895}, "sites": [["Hf", "4c", 0, 0.1369, 0.25], ["Mn", "8d", 0.25, 0.25, 0], ["Al", "8e", 0.2288, 0, 0], ["Al", "8f", 0, 0.1444, 0.5952], ["Al", "8f", 0, 0.3718, 0.0405], ["Al", "8g", 0.1549, 0.6308, 0.25], ["Al", "8g", 0.2224, 0.3628, 0.25]], "relaxed_in": "r²SCAN", "starting_structure": "a calculated one from the Alexandria database"}, "ground_state": {"method": "r²SCAN", "program": "dft", "energy_above_hull_meV_per_atom": 60, "magnetic_order": "antiferromagnetic"}, "notes_on_the_results": {"notes": ["It isn't an altermagnet, since a translation takes one spin's atoms to the other's, which makes the two spins' bands the same at every k-point. Of the orders that were searched, the best altermagnet lies 27 meV per Mn higher. That compares the best order of each sort on the structure and k-points of the search's rougher runs, and so leaves out what each gains by relaxing."]}}